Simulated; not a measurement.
{"formula": "K2NaBP2", "space_group": "C2/m", "property": "Seebeck coefficient against doping and temperature", "of": {"carriers": "holes"}, "method": {"name": "Boltzmann equation at a constant relaxation time, on HSE06's bands with spin–orbit coupling, as our own script fitted them to its levels and r²SCAN's", "program": "The DFT code and BoltzTraP2 26.3.1", "known_error": "In our only tests with gaps over 1 eV in r²SCAN, on three oxides and TiCoSb, whose gaps reach 2.2 eV, it fell short of all 14 measured coefficients, typically by a third. Our checks add no k-points between the lines that a note describes, so a value can occasionally be off by several times what they show, above all where many bands cross near an edge, as in a supercell."}, "notes": ["Each mass is that of one parabolic band with as many holes and the same conductivity or Seebeck coefficient.", "While one sign of carrier conducts, the coefficient depends on how the relaxation time changes with energy, and not on its length. The second set of values has scattering in proportion to the density of states, which in doped crystals missed measurements by more, nearly always falling short, and sometimes had the wrong sign.", "The highest power factor is sought among the dopings of 10¹⁷ to 10²¹ per cm³ that give the coefficient the carriers' own sign, and leave the Fermi level within 0.5 eV of the gap.", "Doping only moves the Fermi level in the static crystal's bands, which is crude at 10²¹ per cm³. Phonon drag and polarons are left out, and whether the crystal can be so doped or so heated isn't calculated.", "The remaining notes are on the crystal's structure and ground state.", "The gap in r²SCAN+rVV10 is typically 20 to 30% too narrow, by our tests."], "caution": "Some of these results are doubtful; see the notes after them.", "structure": {"cell": {"a": 12.406, "b": 4.959, "c": 12.019, "beta": 120.44}, "sites": [["K", "4i", 0.3234, 0, 0.4086], ["K", "4i", 0.4844, 0, 0.8227], ["Na", "4i", 0.2022, 0, 0.8669], ["B", "2a", 0, 0, 0], ["B", "2c", 0, 0, 0.5], ["P", "4i", 0.0323, 0, 0.3722], ["P", "4i", 0.1654, 0, 0.0896]], "relaxed_in": "r²SCAN+rVV10", "starting_structure": "a measured one from the Crystallography Open Database"}, "values": {"net_doping_per_cm3": [1e+18, 1e+19, 1e+20, 1e+21], "seebeck_coefficient_microvolt_per_K": {"300 K": [602, 405, 217, 58], "600 K": [685, 487, 291, 106], "900 K": [728, 530, 332, 143]}, "seebeck_coefficient_with_scattering_by_density_of_states_microvolt_per_K": {"300 K": [538, 342, 162, 61], "600 K": [647, 449, 256, 84], "900 K": [692, 494, 298, 107]}, "seebeck_coefficient_by_axis_microvolt_per_K": {"best conducting": {"300 K": [617, 420, 231, 57], "600 K": [688, 489, 291, 93], "900 K": [717, 519, 320, 121]}, "second": {"300 K": [543, 345, 152, 56], "600 K": [656, 458, 270, 197], "900 K": [781, 584, 394, 243]}, "third": {"300 K": [558, 360, 168, 97], "600 K": [711, 513, 324, 195], "900 K": [788, 589, 393, 213]}}, "conductivity_over_relaxation_time_1e18_per_ohm_m_s": {"300 K": [0.017, 0.17, 1.6, 13], "600 K": [0.014, 0.14, 1.4, 12], "900 K": [0.012, 0.12, 1.2, 11]}, "conductivity_over_relaxation_time_by_axis_1e18_per_ohm_m_s": {"best conducting": {"300 K": [0.039, 0.39, 3.9, 35], "600 K": [0.036, 0.36, 3.5, 31], "900 K": [0.031, 0.31, 3.0, 26]}, "second": {"300 K": [0.0079, 0.077, 0.64, 1.8], "600 K": [0.0042, 0.042, 0.39, 3.0], "900 K": [0.0039, 0.039, 0.38, 4.2]}, "third": {"300 K": [0.0027, 0.026, 0.23, 0.78], "600 K": [0.0019, 0.019, 0.18, 1.6], "900 K": [0.0021, 0.021, 0.2, 2.1]}}, "fermi_level_below_the_valence_band_top_eV": {"300 K": [-0.11, -0.05, 0.01, 0.13], "600 K": [-0.29, -0.17, -0.05, 0.12], "900 K": [-0.49, -0.31, -0.12, 0.1]}, "conductivity_mass_in_electron_masses": {"300 K": [1.7, 1.7, 1.8, 2.2], "600 K": [2.0, 2.0, 2.1, 2.4], "900 K": [2.3, 2.3, 2.3, 2.6]}, "seebeck_mass_in_electron_masses": {"300 K": [2.3, 2.3, 2.4, 2.0], "600 K": [2.2, 2.2, 2.2, 1.9], "900 K": [2.1, 2.1, 2.0, 1.9]}, "highest_power_factor_over_relaxation_time_1e10_W_per_m_K2_s": {"300 K": 8.6, "600 K": 16, "900 K": 23}, "doping_at_that_power_factor_per_cm3": {"300 K": 3e+20, "600 K": 4e+20, "900 K": 7e+20}, "seebeck_coefficient_at_that_power_factor_microvolt_per_K": {"300 K": 150, "600 K": 171, "900 K": 176}, "gap_of_these_bands_eV": 2.54}, "ground_state": {"method": "r²SCAN+rVV10", "program": "dft", "energy_above_hull_meV_per_atom": 0, "magnetic_order": "none"}, "notes_on_the_results": {"notes": ["The bands are r²SCAN's, corrected by a fit to HSE06's own levels at 41 k-points. Near the edges the fit misses a point that is left out of it by about 7 meV, on average.", "The bands have a gap of 2.54 eV, against a gap of 2.14 eV in r²SCAN with spin–orbit coupling.", "Within 0.3 eV of their top, the valence bands have maxima at the zone-boundary point k = (1, 0, 0) (one valley) and at the zone-boundary point k = (1, 0, 0) (one valley, 0.18 eV lower). Here k is in the reciprocal axes of the conventional cell. Valleys with a barrier of under 15 meV between them count as one. Where two bands cross, the interpolation can make the crossing look like a valley.", "The sums count the calculated bands' states within 1.2 eV of the band edges, with BoltzTraP2's limit on the Fermi function's argument (fd._FD_XMAX) set to 60. For the second set, our script finds the mean squared velocity at each energy in bins of 0.005 meV, on up to eight randomly shifted k-meshes.", "BoltzTraP2 interpolated the bands from 559 k-points that symmetry leaves distinct, and misses further points near the edges by about 1 meV. The crystal's lattice planes lie up to 10.4 Å apart, so each k-point near a band edge was put on a line of 12 across the zone, at right angles to those planes. As a check, the sums were repeated with lines of half as many, and with a Fourier series that is smoother from one line to the next, each time with other random shifts. That changes the given tables of Seebeck coefficients and conductivities by 1% or less, with a coefficient's size taken as at least 86 μV/K and at most 500.", "The values without an axis are for grains of all orientations side by side. In so low a symmetry the axes are the conductivity's principal ones, which are found anew at each doping and temperature. It can conduct under 5% as well along the second and along the third as it does at best, so the coefficient there is of little use."]}, "run_times": {"this_property": ["r²SCAN single point, 2 runs (12 atoms): 12 s (30 k-points) and 17 s (144 k-points) on 4 vCPUs (AMD EPYC).", "r²SCAN single point with band energies (12 atoms, 30 k-points, bands at 52 k-points): 7 s on 16 vCPUs (AMD EPYC).", "r²SCAN single point with band energies, 2 runs (12 atoms, 30 k-points): 9 s (bands at 12 k-points) and 15 s (bands at 35 k-points) on 4 vCPUs (AMD EPYC).", "r²SCAN+SOC single point with band energies, 5 runs (12 atoms, 30 k-points): from 11 s (bands at 11 k-points) to 27 s (bands at 95 k-points) on 16 vCPUs (AMD EPYC), summing to 96 s.", "Gaussian-process model of a hybrid's correction to the bands, 3 runs: 1 s each on 4 vCPUs (AMD EPYC), summing to 3 s.", "HSE06+SOC single point with band energies, 2 runs (12 atoms, 24 k-points, light settings): 82 s (bands at 12 k-points) and 93 s (bands at 18 k-points) on 16 vCPUs (AMD EPYC).", "r²SCAN+SOC single point with band energies, 3 runs (12 atoms, 30 k-points): from 26 s (bands at 120 k-points) to 3.0 min (bands at 121 k-points) on 16 vCPUs (Intel Xeon), summing to 4.2 min.", "BoltzTraP2, band interpolation and Boltzmann transport, 3 runs (12 atoms, 9 bands): from 8 s (286 irreducible k-points) to 13 s (559 irreducible k-points) on 4 vCPUs (AMD EPYC), summing to 31 s.", "BoltzTraP2, band interpolation and search for valleys (12 atoms, 9 bands, 204 irreducible k-points): 3 s on 4 vCPUs (AMD EPYC).", "Together these used 2.4 vCPU-hours."]}}